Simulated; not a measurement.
{"what": "The least recoil energy that knocks O off a surface, as in sputtering and in the ion step of plasma atomic layer etching", "surface": "bare Al(110), then modified (added O: 24 in the cell, or 26.7 per nm²)", "kick": "It's given to the O atom, along the outward normal.", "series": "Other records change the material, its ending, the modifier, its coverage, the kicked atoms or the angle.", "method": "Born–Oppenheimer molecular dynamics in plane-wave PAW DFT, with r²SCAN in VASP, a cutoff of 400 eV and no dipole correction. It has a shifted 2×2 mesh, Gaussian smearing of 0.2 eV, whose free energy it follows, and the PAW files Al and O.", "search": "The kicked atoms are given one common velocity, and the rest start still, at 0 K. Velocity Verlet moves them on VASP's forces, with no thermostat and a time step that keeps each move under about 0.1 Å. As bonds stretch, the electrons are solved again from spin-polarised starts, and a lower state is taken. A trial near the threshold then goes back to about where that state became the lower. The energy that it still gains is added to the outward motion of the kicked atoms and their ligands. A trial ends once the leading atom has turned back, or has come clear, with whatever it carries, by 2.5 Å more than the covalent radii's sum and at least 4 Å, or by 0.8 Å less once it's over the whole slab and pulled by under 0.2 eV/Å. One that does neither in 1.6 ps or 700 steps, or that nears the slab's next image, counts as not leaving. One that is clear counts as leaving if it has energy to spare. That is its kinetic energy along the normal, less the binding that remains and the numerical drift of the total energy, of which a hot molecule, or one with atoms that weren't kicked, is charged only its rise's share. The binding comes from the slab and the fragment calculated apart, each neutral and as it stands. Kicks are tried until one that takes it off and one that doesn't lie within 6%. That assumes that a stronger kick never does less, which can fail where the atom runs into others or can take them with it. Where that seemed likely, a weaker kick was tried too.", "limits": "This is one site and one direction, and counts only the first flight. What leaves is taken to be neutral, and the electrons stay in their lowest state that was found. Their total spin is free to change, which a real flight may be too quick for, and would then cost more. There are no vibrations, which would spread the threshold, and no spin–orbit coupling, which would lower it for a heavy open-shell atom. It isn't the ion energy at which sputtering begins, since an ion passes on only part of its energy, and that has to be turned outwards.", "check_against_measurements": "Three thresholds in r²SCAN were checked against electron-beam damage. A threshold's largest part is the energy to free an atom, which was checked by 24 elements' cohesive energies, without zero-point or spin–orbit terms. In r²SCAN those are a mean of 0.36 eV (6%) off, and the differences between elements 0.51 eV (25%), of which 94% have the right sign. The three thresholds meet the marks that were set beforehand, but those differences miss theirs, of 20%, so a comparison between elemental solids is rough. Its bonds to other elements weren't checked.", "slab": "Al₆₄O₂₄, over 90 Å². The slab was cut from the bulk crystal, with 8 atomic layers. The lowest 3 are held at the bulk's places. The modified layer is the lowest, in r²SCAN+rVV10 in our DFT code, of those that learned potentials proposed after 19,126 trial structures. A plasma leaves a layer that is less ordered, and often thicker. Its lattice is r²SCAN+rVV10's, from our DFT code. Its free atoms were relaxed in r²SCAN in VASP, to a largest force of 0.04 eV/Å.", "threshold_in_r²SCAN": {"eV": 10.3, "between_eV": [10.02, 10.57], "found": "as the middle of those two kicks, to within 2.7%", "the_O_leaves_just_above_it_as": "O", "ratio_to_the_frozen_removal_energy": 1.15}, "the_kicked_atoms": {"about": "In r²SCAN, before the kick. Bonds are judged by distance, up to 1.25 times the covalent radii's sum, but none is counted between a compound's cations, and only one for an H on a non-metal. Bader's charges scatter by about 0.1 e between like atoms.", "kicked_mass_Da": 16.0, "depth_of_the_O_under_the_highest_atom_Å": 0.0, "bonds_to_the_rest_Å": {"O–Al": [1.69, 1.7]}, "Bader_charges_e": {"the_kicked_O": -1.61, "mean_of_the_atoms_that_hold_it": {"Al": 2.46}}}, "frozen_removal_energy": {"about": "The energy to take the kicked atoms far away with every atom frozen, theirs and the slab's, as single points on the r²SCAN structure. The slab and the free atoms are each neutral, and each the lowest that a few starting spins led to. The other methods start from r²SCAN's electronic states, and only rVV10 has long-range dispersion. Nothing relaxes, so it's more than a desorption energy.", "eV": {"r²SCAN": 8.98, "r²SCAN+rVV10": 9.01, "PBEsol": 9.15, "RPBE": 8.38}, "the_methods": "agree that it costs energy", "spread_eV": 0.77, "spread_%_of_r²SCAN's": 8.5, "moments_in_r²SCAN_μB": {"free O": 2, "the slab that is left": 0.0}}, "trials_in_r²SCAN": [{"kick_eV": 10.02, "outcome": "the O turned back", "after_fs": 100, "steps_calculated": 46, "highest_rise_Å": 2.64, "gained_by_changes_of_spin_state_eV": 0.11, "drift_of_the_total_energy_%_of_the_kick": -0.3}, {"kick_eV": 10.57, "outcome": "O leaves", "after_fs": 65, "steps_calculated": 43, "highest_rise_Å": 3.25, "kinetic_energy_along_the_normal_eV": 0.66, "binding_that_remains_eV": 0.38, "spare_eV": 0.25, "gained_by_changes_of_spin_state_eV": 0.18, "drift_of_the_total_energy_%_of_the_kick": 0.3}, {"kick_eV": 12.87, "outcome": "O leaves", "after_fs": 41, "steps_calculated": 37, "highest_rise_Å": 3.3, "kinetic_energy_along_the_normal_eV": 3.49, "binding_that_remains_eV": 0.43, "spare_eV": 2.99, "gained_by_changes_of_spin_state_eV": 0.12, "drift_of_the_total_energy_%_of_the_kick": 0.5}], "least_energy_of_a_particle_that_could_give_the_kick": {"about": "By the kinematics of one elastic head-on collision, from the r²SCAN threshold. They hold only for one direct hit from behind the atom, as by an electron that has crossed a thin foil, and aren't thresholds for a plasma's ions.", "an_ion_eV": {"He": 16.1, "Ne": 10.4, "Ar": 12.6, "Kr": 19.1, "Xe": 26.6}, "an_electron_keV": 70.2}, "tests_of_the_method": {"The frozen removal energy in r²SCAN on a shifted 3×4 mesh": {"eV": 8.96, "difference_eV": -0.02, "difference_%": -0.2}}, "structure": {"about": "In Å, with atoms counted from 0.", "cell": [[11.281, 0.0, 0.0], [0.0, 7.977, 0.0], [0.0, 0.0, 27.7]], "symbols": ["Al", "Al", "Al", "Al", "Al", "Al", "Al", "Al", "Al", "Al", "Al", "Al", "Al", "Al", "Al", "Al", "Al", "Al", "Al", "Al", "Al", "Al", "Al", "Al", "Al", "Al", "Al", "Al", "Al", "Al", "Al", "Al", "Al", "Al", "Al", "Al", "Al", "Al", "Al", "Al", "O", "O", "O", "O", "O", "O", "O", "O", "Al", "Al", "Al", "Al", "Al", "Al", "Al", "Al", "Al", "Al", "Al", "Al", "Al", "Al", "O", "O", "O", "O", "Al", "Al", "Al", "Al", "Al", "Al", "Al", "Al", "Al", "Al", "O", "O", "O", "O", "O", "O", "O", "O", "O", "O", "O", "O"], "positions": [[1.41, 1.994, 2.0], [1.41, 5.983, 2.0], [4.23, 1.994, 2.0], [4.23, 5.983, 2.0], [7.051, 1.994, 2.0], [7.051, 5.983, 2.0], [9.871, 1.994, 2.0], [9.871, 5.983, 2.0], [2.82, 3.988, 3.41], [2.82, 0.0, 3.41], [5.64, 3.988, 3.41], [5.64, 0.0, 3.41], [8.461, 3.988, 3.41], [8.461, 0.0, 3.41], [0.0, 3.988, 3.41], [0.0, 0.0, 3.41], [4.23, 5.983, 4.82], [4.23, 1.994, 4.82], [7.051, 5.983, 4.82], [7.051, 1.994, 4.82], [9.871, 5.983, 4.82], [9.871, 1.994, 4.82], [1.41, 5.983, 4.82], [1.41, 1.994, 4.82], [5.653, -0.045, 6.229], [5.653, 4.009, 6.274], [8.448, -0.008, 6.23], [8.434, 3.975, 6.271], [7.031, 1.964, 7.717], [7.03, 5.992, 7.814], [9.908, 2.0, 7.684], [9.814, 5.963, 7.688], [8.375, 3.968, 9.037], [8.483, 0.051, 9.034], [0.088, 4.506, 9.583], [0.01, -0.615, 9.455], [8.42, 7.381, 13.928], [7.039, 2.028, 10.602], [-3.101, 2.49, 13.569], [-1.472, 0.832, 11.732], [-0.029, 5.976, 10.687], [-2.907, 0.793, 10.755], [-0.003, 0.643, 10.813], [-2.474, 6.228, 15.222], [-2.894, 3.849, 14.665], [7.026, 6.336, 13.457], [-4.338, 2.788, 12.298], [-3.377, 0.968, 14.233], [11.272, -0.022, 6.287], [11.274, 3.997, 6.281], [14.087, -0.008, 6.206], [14.119, 3.985, 6.22], [12.673, 1.994, 7.65], [12.763, 5.954, 7.702], [15.532, 1.96, 7.62], [15.552, 6.008, 7.756], [14.263, 3.99, 8.944], [14.085, 0.036, 8.981], [5.614, 4.967, 9.945], [5.615, -0.017, 9.14], [12.518, 1.84, 10.219], [7.28, 5.252, 14.935], [2.684, 0.841, 10.696], [5.602, 0.886, 10.769], [9.845, 7.428, 12.819], [-1.492, 2.274, 12.725], [-0.15, 6.257, 12.415], [-0.137, 3.386, 12.573], [-1.367, 4.879, 14.856], [1.664, 4.781, 14.685], [14.014, 7.158, 13.802], [5.562, 6.179, 12.425], [5.281, 3.502, 12.157], [2.741, 2.381, 13.917], [4.378, 4.8, 15.085], [4.109, 0.818, 11.716], [4.067, 2.301, 12.669], [4.933, 4.752, 13.347], [3.071, 5.995, 15.067], [1.349, 3.376, 13.458], [12.648, 6.162, 13.271], [0.397, 3.279, 10.907], [2.28, 0.775, 14.078], [5.886, 4.994, 15.856], [4.195, 7.324, 12.704], [0.168, 4.761, 15.564], [-0.962, 4.843, 13.084], [3.14, 3.549, 15.155]], "held_atoms": [0, 1, 2, 3, 4, 5, 6, 7, 8, 9, 10, 11, 12, 13, 14, 15, 16, 17, 18, 19, 20, 21, 22, 23], "kicked_atoms": [83], "direction_of_the_kick": [0, 0, 1], "moves_of_over_0.2_Å_by_the_end_of_the_trial_at_10.57_eV": {"O 43": [-0.09, 0.0, 0.19], "O 45": [-0.07, 0.04, 0.24], "Al 61": [-0.12, 0.03, 0.36], "Al 71": [-0.01, -0.07, 0.28], "Al 74": [0.1, 0.03, 0.36], "O 77": [0.13, -0.05, 0.36], "O 83": [-0.17, 0.03, 3.25]}}, "run_times": ["r²SCAN relaxation in VASP (88 atoms): 1,340 s on 32 vCPUs (AMD EPYC).", "single point in VASP (r²SCAN), 6 runs (87 to 88 atoms): 273 to 807 s each on 32 vCPUs (AMD EPYC, Intel Xeon).", "single points of a free atom or molecule in VASP, in several spin states (r²SCAN) (1 atoms): 37 s on 16 vCPUs (AMD EPYC).", "a leg of a r²SCAN trajectory in VASP, 5 runs (88 atoms): 4,756 to 9,397 s each on 32 vCPUs (AMD EPYC, Intel Xeon).", "single points in VASP (r²SCAN, r²SCAN+rVV10, PBEsol, RPBE), 2 runs (87 to 88 atoms): 301 to 328 s each on 32 vCPUs (AMD EPYC).", "single points of a free atom or molecule in VASP, in several spin states (r²SCAN, r²SCAN+rVV10, PBEsol, RPBE) (1 atoms): 45 s on 16 vCPUs (AMD EPYC).", "r²SCAN single point in VASP, with Bader's charges by critic2 (88 atoms): 227 s on 32 vCPUs (AMD EPYC)."]}